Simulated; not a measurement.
{"formula": "SrAu2GaGe", "space_group": "P4/nmm", "property": "electric field gradients and quadrupole couplings", "method": {"name": "r²SCAN", "program": "dft", "known_error": "In our tests on 74 crystals, 83 quadrupole couplings of various elements lay typically 10% from the measured ones, and within 25% four times in five, though small ones can be far off."}, "notes": ["The gradients are for atoms at rest. Vzz is the tensor's principal value of largest size. A coupling is the size of eQVzz/h, for the isotope's tabulated quadrupole moment Q (Stone, IAEA, INDC(NDS)-0833, 2021). A site's number counts its element's sites in the structure's order. The gradients are calculated with harder PAW data than usual, which can change the gradients at elements other than Au by about a tenth.", "Spin–orbit coupling is left out, which can move the gradients at and beside Au. In our tests it moved some heavy elements' by next to nothing, and Bi's in Bi₂Se₃ by over half."], "caution": "Some of these results are doubtful; see the notes after them.", "structure": {"origin_choice": 2, "cell": {"a": 4.476, "c": 10.63}, "sites": [["Sr", "2c", 0.25, 0.25, 0.2459], ["Au", "2a", 0.75, 0.25, 0], ["Au", "2c", 0.25, 0.25, 0.6269], ["Ga", "2b", 0.75, 0.25, 0.5], ["Ge", "2c", 0.25, 0.25, 0.8672]], "relaxed_in": "r²SCAN", "starting_structure": "a calculated one from the Open Quantum Materials Database"}, "values": {"sites": {"Sr": {"Vzz_1e21_V_per_m2": 1.42, "asymmetry": 0.0, "isotope": "87Sr", "quadrupole_coupling_size_MHz": 10.5, "highest_NQR_line_MHz": 1.75}, "Ga": {"Vzz_1e21_V_per_m2": -2.11, "asymmetry": 0.0, "isotope": "69Ga", "quadrupole_coupling_size_MHz": 8.73, "highest_NQR_line_MHz": 4.36}, "Ge": {"Vzz_1e21_V_per_m2": 2.37, "asymmetry": 0.0, "isotope": "73Ge", "quadrupole_coupling_size_MHz": 11.2, "highest_NQR_line_MHz": 1.87}}}, "ground_state": {"method": "r²SCAN", "program": "dft", "energy_above_hull_meV_per_atom": 0, "magnetic_order": "none"}, "notes_on_the_results": {"notes": ["At Au1, a coarser mesh of k-points changes the gradient by 10%.", "At Au2, a coarser mesh of k-points changes the gradient by 21%.", "By Löwdin's projections, Au1's d orbitals hold 9.61 electrons, and dxy + dx²−y² − (dxz + dyz)/2 − dz² is +0.02, with z along the axis of Vzz; Au2's d orbitals hold 9.54 electrons, and dxy + dx²−y² − (dxz + dyz)/2 − dz² is 0.00, with z along the axis of Vzz. These counts move charge from anions to cations, so they compare only between sites with like neighbours, and to about 0.03 electron. A positive imbalance makes Vzz more positive, but uneven p orbitals, which aren't counted, often outweigh it.", "At Sr, Ga and Ge, a coarser mesh of k-points may change the gradient by up to a quarter, or by 0.04 × 10²¹ V/m² where it is small."]}, "run_times": {"this_property": ["r²SCAN single point with electric field gradients (10 atoms, 1,960 k-points, 800 eV cutoff): 55 s on 16 vCPUs (AMD EPYC).", "r²SCAN single point with electric field gradients (10 atoms, 864 k-points, 800 eV cutoff): 1.9 min on 4 vCPUs (AMD EPYC).", "r²SCAN single point (10 atoms, 432 k-points): 29 s on 4 vCPUs (AMD EPYC).", "Together these used 24 vCPU-minutes."]}}